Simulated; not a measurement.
{"formula": "CsSc3F10", "space_group": "Pmma", "property": "band gap", "method": {"name": "HSE06, without phonons or spin–orbit coupling, but for the values that name the coupling", "program": "dft"}, "notes": ["Coordinates of k are in the reciprocal axes of the conventional cell."], "structure": {"cell": {"a": 8.066, "b": 7.569, "c": 6.801}, "sites": [["Cs", "2e", 0.25, 0, 0.0156], ["Sc", "2b", 0, 0.5, 0], ["Sc", "4h", 0, 0.2306, 0.5], ["F", "2d", 0, 0.5, 0.5], ["F", "2f", 0.25, 0.5, 0.039], ["F", "4i", 0.0172, 0, 0.6708], ["F", "4k", 0.25, 0.2226, 0.4651], ["F", "8l", 0.0231, 0.3055, 0.7999]], "relaxed_in": "r²SCAN", "starting_structure": "a calculated one from the Materials Project"}, "values": {"band_gap_eV": 8.1, "gap_type": "indirect", "valence_top_at": "Γ", "conduction_bottom_at": "zone-boundary point k = (0, 0, 0.5)", "least_direct_gap_eV": 8.22, "least_direct_gap_at": "zone-boundary point k = (0, 0.5, 0)", "band_gap_with_spin_orbit_eV": 8.1}, "ground_state": {"method": "r²SCAN", "program": "dft", "energy_above_hull_meV_per_atom": 0, "band_gap_eV": 6.28, "magnetic_order": "none"}, "notes_on_the_results": {"notes": ["Spin–orbit coupling doesn't change the gap in r²SCAN on this structure, and so is taken not to change HSE06's."], "on_the_method": {"known_error": "In our tests on 19 halides to which it gave over 6 eV, HSE06 was 2 eV narrower than the measured gap on average."}}, "run_times": {"this_property": ["HSE06 single point with band energies (28 atoms, 3×3×3 k-mesh, bands at 7 k-points): 40 s on 16 vCPUs (Intel Xeon).", "r²SCAN+SOC single point with band energies (28 atoms, 24 k-points, with a search for the band edges over many further k-points): 34 s on 16 vCPUs (Intel Xeon).", "Together these used 20 vCPU-minutes.", "Of these, the runs added for a study of the band edges with spin–orbit coupling (methods run: r²SCAN+SOC) used 9.1 vCPU-minutes.", "A calculation may also rest on runs that weren't added for it."]}}